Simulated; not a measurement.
{"what": "the N 1s, In 3d and O 1s XPS lines at a defect", "defect": "a vacancy of O", "passivant": "N", "place": "6.7 Å into the amorphous In₃GaZn₂O₈ from interface 2, amorphous In₃GaZn₂O₈ over amorphous Al₂O₃", "stack": "amorphous Al₂O₃ on amorphous In₃GaZn₂O₈", "series": ["XPS lines: the passivants of one O vacancy (at O75, a vacancy of O) in a stack of amorphous Al₂O₃ on amorphous In₃GaZn₂O₈, by the passivant"], "model": "The clean cell has 270 atoms and is 11.0 × 11.0 Å in the plane. It repeats 15 Å of amorphous In₃GaZn₂O₈ and 12 Å of amorphous Al₂O₃, with no vacuum. The periodic stack has 15 Å of amorphous In₃GaZn₂O₈ and 12 Å of amorphous Al₂O₃, with two abrupt interfaces and no hydrogen. Both glasses were melted and quenched together, with walls to keep their cations from mixing, on the learned potential NEP89, and then annealed on the learned potential PET-MAD, while a restraint kept the layers from polarising along the normal. This one was chosen from 8 that r²SCAN relaxed, by their energies, gaps, built-in fields and odd coordinations. It was quenched as InGaZnO₄, and In then replaced half of the Ga, evenly in depth and on the sites with more neighbours. r²SCAN aged it by keeping whichever of 882 local disturbances lowered it, and relaxed its atoms and its period at a fixed area. The glass rearranged on that replacement, with atoms moving by up to 2.1 Å, so a site may have other neighbours than in the InGaZnO₄ stack. It is one model of many possible local structures.", "method": "XPS binding energies by ΔSCF in VASP 6.6.1, with plane waves to 420 eV and PAW potentials, in the screened hybrid HSE06, the meta-GGA r²SCAN and the GGA PBEsol, each self-consistent. A binding energy is the total energy with one core electron taken from one atom, less the ground state's, with the atoms held. The valence electrons relax about the hole. The hole is spherical and has no spin, and the other core electrons are frozen, so there are no multiplets, spin–orbit splittings, satellites or widths. The structures were relaxed beforehand in our DFT code's HSE06. The runs have the one k-point (¼, ¼, ¼). The electron leaves the cell, and the hole's periodic images are removed by this study's own solution of Komsa and Pasquarello's model, with the layers' calculated optical permittivities. That leaves a lone hole at its nearest interface, with the thick layer on each side going on for ever, and with any layer of under 8.5 Å between them as it is. No layer has free carriers. The defect has the lowest form that a search found near its site, from starts that were built by rule or proposed by learned potentials. It's named as it was built, and its bonds show what it became. Only a few of the added and near atoms have a hole. Most near ones were picked for a bond to an added atom or for the largest change of their potential in our DFT code, so they aren't typical. Each charge has the spin that a search for lower electronic states found in our DFT code, and keeps it with the hole. Of the charges that stayed at the defect, those given are up to three that HSE06 has lowest as the Fermi level crosses the upper half of the gap of amorphous In₃GaZn₂O₈, with the one at its top, and the neutral one of a bare O vacancy. None under −4 was tried, and those over +4 only for some impurities and added protons. The defect's own images are removed by that model too, with static permittivities, and its cell is lined up with the clean stack at the far atoms. The PAW files are Al_GW, Ga_d, In_d, N, O and Zn. VASP's warning from BRMIX comes once, as a charged cell's run starts from neutral atoms' densities, and is harmless there. Where mixing didn't settle, a run went on by direct minimisation, and any error from FEXCP is that first try's.", "known_errors": "Against measurements, this study's HSE06 values (r²SCAN's at metals) were off on average by 0.32 eV (28.4%) in 55 shifts of atoms at interfaces or defects (with the right sign in 50 of the 51 of 0.3 eV or more), 0.33 eV (12.1%) in 16 shifts between layers (with the right sign in 16 of the 16 of 0.3 eV or more) and 0.42 eV (42% of a typical shift of 1 eV) in 38 lines counted from another element's or from a metal's Fermi level. Our marks are 25% with nine right signs in ten for each of the first two groups, and 0.5 eV for the third. By those, the first misses. Without GeO₂'s values, whose miss led us to change Ge's PAW file, the first group was 0.29 eV (26.6%) off, and the first misses. 49 more measured values have no calculated one. A measured peak's assignment to a bonding is itself often inferred, and some were measured on another shell, as Ga's and Ge's 3d. Of the shifts in the first two groups, In's 2 were 0.20 eV (41%) off, too small; O's 12 were 0.50 eV (32.1%) off. As a test of the frozen core, HSE06's shifts between gas molecules were set against all-electron ΔSCF in PySCF: N 1s was, on average over 5 shifts, 0.07 eV (2%) off; In 3d was, in one shift, within 0.01 eV (1%); O 1s was, on average over 15 shifts, 0.02 eV (1%) off. In r²SCAN, a cell of twice the area moved six shifts in three clean stacks by up to 0.04 eV (4% of a shift of 1 eV), and a 4 × 4 mesh of k-points by up to 0.01. A shift between two layers includes this model's interface dipole. Its error can only be judged from the band offsets, which have the functional's own error too. Over this study's defects the size checks average 0.02, 0.03 and 0.07 eV at charges 0, ±1 and ±2 (about 9, 3 and 6% of the initial-state changes), though far-reaching forms have none. At ±3 and ±4, where few have one, the correction for the defect's images averages 0.4 eV (25%). No higher charge has one, so those are the least sure. ", "notes": ["With the defect in charge +4, O243 lies 1.7 Å from its own site in the clean stack; N271 lies 2.5 Å from the site of O75, on which it was put; 30 bonds beyond the defect's own atoms have formed or broken, so the changes include a rearrangement of the stack; the far atoms' levels scatter by up to 0.17 eV about the model of its charge (17% of a shift of 1 eV), so the correction and line-up that all its values share are less sure.", "With the defect in charge +1, 15 bonds beyond the defect's own atoms have formed or broken, so the changes include a rearrangement of the stack.", "With the defect in charge −1, 7 bonds beyond the defect's own atoms have formed or broken, so the changes include a rearrangement of the stack.", "An unpaired electron splits the lines of the atoms that it lies on, and the values are of the mean.", "No value is given where it wasn't run, as r²SCAN's hole had drawn electrons into an empty level. That is so in HSE06 for N271 in charge +4.", "No value is given where the hole pulls an empty level under the filled ones, and draws electrons into it, which sudden photoemission need not do. That is so in r²SCAN and PBEsol for N271 in charge +4.", "No value is given where the far atoms' levels don't move as a lone hole would move them, so that its images can't be removed. That is so in PBEsol for O243 in charge +4."], "conventions": "A shift is positive where the binding energy is higher, and counts from a layer's mean line in the clean stack: In 3d and O 1s from that of the amorphous In₃GaZn₂O₈ and O 1s from that of the amorphous Al₂O₃. A mean line is that of the layer's regular inner atoms, with their mean initial state and the mean screening of up to three of them. A shift's initial-state part is that of the core's Kohn–Sham level in the ground state, and its final-state part is the rest, which comes from how the hole is screened. Where both layers have an element, each atom's shift counts from the layer in which it lies. No shift between the two layers is given, since this model's interface dipole is probably far from a real stack's. Each binding energy is calculated as a difference from the same line in a gas, and put on an absolute scale by the measured N 1s at 405.56 eV in NH₃ (as given in Huang, J. Chem. Theory Comput., 20, 7990, 2024) and O 1s at 539.9 eV in H₂O (as given in Huang, J. Chem. Theory Comput., 20, 7990, 2024). A shift uses no measured value. The valence edge of amorphous In₃GaZn₂O₈ is its bulk's, at the layer's middle in the clean stack, in each functional's own bands, and a crystal's includes spin–orbit coupling. Its distance from this cell's last filled level is our DFT code's, with r²SCAN's for PBEsol. A measurement from the Fermi level is higher by that level's height over the edge. An IAO charge is an atom's charge in our DFT code's intrinsic atomic orbitals, in HSE06, without the hole. Atoms keep their numbers in the clean stack. A depth counts from the plane that divides two layers, which an interface's own atoms can lie on either side of. Interface 1 is amorphous In₃GaZn₂O₈ under amorphous Al₂O₃. Interface 2 is amorphous In₃GaZn₂O₈ over amorphous Al₂O₃. Added atoms follow the last. A change is an atom's binding energy with the defect, less its own in the clean stack. Places in Å count from the defect's centre, with z across the layers. In the model of the images the defect is three Gaussian charges of either sign, at that centre and 4 Å above and below it, which add up to its own and are fitted to the far atoms' levels.", "mean_lines_of_the_clean_stack": [{"line": "In 3d", "layer": "amorphous In₃GaZn₂O₈", "inner_atoms": 18, "of_which_a_hole_counts_in_the_mean": 3, "shift_eV": "the zero", "In 3d binding energy from the valence edge of amorphous In₃GaZn₂O₈, less that of gaseous InCl₃ from the vacuum, eV": {"HSE06": -11.09, "r²SCAN": -10.31, "PBEsol": -10.1}, "standard_deviation_of_their_initial_state_shifts_in_PBEsol_eV": 0.25, "slope_of_the_layer's_initial_state_shifts_along_z_in_PBEsol_eV_per_nm": 0.07, "part of the line that is screening by the other layers, in the continuum model, eV": 0.03}, {"line": "O 1s", "layer": "amorphous In₃GaZn₂O₈", "inner_atoms": 47, "of_which_a_hole_counts_in_the_mean": 3, "shift_eV": "the zero", "O 1s binding energy from the valence edge of amorphous In₃GaZn₂O₈, eV": {"HSE06": 527.79, "r²SCAN": 528.61, "PBEsol": 528.94}, "standard_deviation_of_their_initial_state_shifts_in_PBEsol_eV": 0.36, "slope_of_the_layer's_initial_state_shifts_along_z_in_PBEsol_eV_per_nm": 0.07, "part of the line that is screening by the other layers, in the continuum model, eV": 0.03}, {"line": "O 1s", "layer": "amorphous Al₂O₃", "inner_atoms": 37, "of_which_a_hole_counts_in_the_mean": 3, "shift_eV": "the zero", "standard_deviation_of_their_initial_state_shifts_in_PBEsol_eV": 0.4, "slope_of_the_layer's_initial_state_shifts_along_z_in_PBEsol_eV_per_nm": 0.36, "part of the line that is screening by the other layers, in the continuum model, eV": -0.06}], "the_same_atoms_in_the_clean_stack": [{"atom": "In37", "place": "6.5 Å into the amorphous In₃GaZn₂O₈ from interface 2", "bonds_angstrom": {"O242": 2.019, "O203": 2.102, "O100": 2.114, "O261": 2.129, "O75": 2.184}, "iao_charge": 1.18, "In 3d shift, eV": {"HSE06": -0.38, "r²SCAN": -0.36, "PBEsol": -0.31}, "parts_of_PBEsol's_shift_eV": {"initial_state": -0.32, "final_state": 0.01}}, {"atom": "O243", "place": "5.7 Å into the amorphous In₃GaZn₂O₈ from interface 2", "bonds_angstrom": {"Zn50": 1.972, "In33": 2.137, "In17": 2.183, "In34": 2.24}, "iao_charge": -0.93, "O 1s shift, eV": {"HSE06": -0.25, "r²SCAN": -0.25, "PBEsol": -0.22}, "parts_of_PBEsol's_shift_eV": {"initial_state": -0.1, "final_state": -0.12}}], "with_the_defect": [{"charge": "+4", "net_spin_moment_mu_B": 1, "hirshfeld_spins_in_dft's_HSE06": {"O224": 0.31, "N271": 0.53}, "place": "6.9 Å into the amorphous In₃GaZn₂O₈ from interface 1", "new_bonds_angstrom": {"In6–O132": 2.47, "In34–O256": 2.27, "In35–O65": 2.25, "In36–O242": 2.23, "In37–O68": 2.12, "In39–O117": 2.29, "Zn50–O67": 2.03, "Zn50–O110": 1.99, "Zn50–N271": 1.99, "Zn56–O90": 2.21, "Zn57–O100": 2.1, "Zn57–O127": 2.19, "Zn59–O138": 2.3, "O82–Al149": 2.13, "O134–Al171": 2.21, "Al170–O222": 2.22, "O224–N271": 1.27, "O243–N271": 1.42}, "broken_bonds_angstrom": {"In6–O224": 3.06, "Ga20–O67": 3.39, "In26–O76": 2.88, "In34–O243": 4.44, "In35–O91": 2.77, "Zn41–O132": 2.64, "Zn50–O224": 2.93, "Zn50–O243": 2.92, "Zn50–O258": 3.51, "Zn56–O224": 2.69, "Zn57–O68": 3.12, "Zn58–O256": 2.76, "O82–Al176": 2.68, "O97–Al187": 2.54, "Al165–O222": 2.81}, "atoms_with_a_hole": [{"atom": "N271", "which": "added", "place": "6.9 Å into the amorphous In₃GaZn₂O₈ from interface 1", "bonds_angstrom": {"O224": 1.269, "O243": 1.415, "Zn50": 1.994}, "bond_angles_degrees": [110, 117, 127], "iao_charge": -0.01}, {"atom": "In37", "which": "5.3 Å from the defect's centre", "place": "7.0 Å into the amorphous In₃GaZn₂O₈ from interface 2", "bonds_angstrom": {"O203": 2.055, "O242": 2.109, "O261": 2.116, "O68": 2.12, "O100": 2.337}, "iao_charge": 1.17, "In 3d shift, eV": {"HSE06": 0.7, "r²SCAN": 0.67, "PBEsol": 0.62}, "parts_of_PBEsol's_shift_eV": {"initial_state": 0.65, "final_state": -0.03}, "change_eV": {"HSE06": 1.08, "r²SCAN": 1.03, "PBEsol": 0.93}, "parts_of_PBEsol's_change_eV": {"initial_state": 0.97, "final_state": -0.04}}, {"atom": "O243", "which": "bonded to the added N", "place": "6.9 Å into the amorphous In₃GaZn₂O₈ from interface 2", "bonds_angstrom": {"N271": 1.415, "In17": 2.17, "In33": 2.231}, "bond_angles_degrees": [102, 116, 129], "iao_charge": -0.49, "O 1s shift, eV": {"HSE06": 3.4, "r²SCAN": 3.24}, "change_eV": {"HSE06": 3.66, "r²SCAN": 3.48}}], "near_atoms_angstrom": {"N271": [0.0, 0.0, 0.0], "O224": [0.22, -0.3, 1.21], "O243": [0.62, -0.94, -0.86], "Zn50": [-0.33, 1.82, -0.73], "In33": [2.32, 0.24, -1.7], "In36": [1.28, -2.32, 1.18], "O258": [-2.9, -0.3, 0.35], "In17": [-0.71, -2.31, -1.89], "O237": [2.77, 1.4, -0.01], "O67": [1.06, 1.9, -2.22], "O195": [-1.84, 1.98, -1.83], "Zn56": [2.61, 0.77, 1.84], "O245": [-0.74, -3.1, 1.12], "In6": [-2.57, 0.5, 2.19], "O110": [0.25, 3.5, 0.17], "O206": [2.75, -1.08, 2.25], "In38": [-0.36, 3.07, 2.16], "In37": [2.91, -4.38, -0.73]}, "PBEsol's initial-state changes of the near atoms' lines, with no hole, eV": {"O224 1s": 2.54, "O243 1s": 3.15, "Zn50 2p": 1.05, "In33 3d": 1.14, "In36 3d": 0.84, "O258 1s": 0.34, "In17 3d": 1.15, "O237 1s": 0.87, "O67 1s": 0.75, "O195 1s": 0.68, "Zn56 2p": 0.98, "O245 1s": 0.57, "In6 3d": 0.57, "O110 1s": 1.05, "O206 1s": 0.7, "In38 3d": 0.41}}, {"charge": "+1", "net_spin_moment_mu_B": 0, "Fermi levels at which our DFT code's HSE06 has it lowest of the charges that stayed at the defect, in eV over the valence edge of amorphous In₃GaZn₂O₈ where that layer comes nearest, in a gap of 2.26 eV": [1.64, 1.98], "place": "7.0 Å into the amorphous In₃GaZn₂O₈ from interface 2", "new_bonds_angstrom": {"Ga16–O238": 2.26, "In23–O127": 2.13, "In33–N271": 2.17, "In34–O256": 2.29, "In36–N271": 2.17, "In37–O64": 2.16, "In37–N271": 2.19, "Zn48–O67": 2.27, "Zn57–O100": 2.23, "Zn60–O68": 2.26, "O134–Al171": 2.21, "O242–N271": 1.47}, "broken_bonds_angstrom": {"Ga20–O67": 2.98, "In21–O72": 3.04, "In22–O64": 2.56, "In33–O127": 3.16, "In34–O243": 3.15, "Zn58–O256": 2.71, "Zn60–O64": 3.26}, "atoms_with_a_hole": [{"atom": "N271", "which": "added", "place": "7.0 Å into the amorphous In₃GaZn₂O₈ from interface 2", "bonds_angstrom": {"O242": 1.469, "In36": 2.167, "In33": 2.169, "In37": 2.192}, "iao_charge": -0.56, "N 1s binding energy from the valence edge of amorphous In₃GaZn₂O₈, eV": {"HSE06": 395.82, "r²SCAN": 396.49, "PBEsol": 396.92}}, {"atom": "In37", "which": "bonded to the added N", "place": "6.4 Å into the amorphous In₃GaZn₂O₈ from interface 2", "bonds_angstrom": {"O261": 2.085, "O203": 2.114, "O100": 2.135, "O64": 2.159, "N271": 2.192}, "iao_charge": 1.14, "In 3d shift, eV": {"HSE06": 0.1, "r²SCAN": 0.11, "PBEsol": 0.11}, "parts_of_PBEsol's_shift_eV": {"initial_state": 0.19, "final_state": -0.08}, "change_eV": {"HSE06": 0.48, "r²SCAN": 0.47, "PBEsol": 0.42}, "parts_of_PBEsol's_change_eV": {"initial_state": 0.51, "final_state": -0.09}}, {"atom": "O243", "which": "2.9 Å from the defect's centre", "place": "5.9 Å into the amorphous In₃GaZn₂O₈ from interface 2", "bonds_angstrom": {"Zn50": 1.917, "In17": 2.029, "In33": 2.119}, "bond_angles_degrees": [105, 113, 129], "iao_charge": -0.99, "O 1s shift, eV": {"HSE06": -0.14, "r²SCAN": -0.13, "PBEsol": -0.16}, "parts_of_PBEsol's_shift_eV": {"initial_state": -0.16, "final_state": 0.0}, "change_eV": {"HSE06": 0.11, "r²SCAN": 0.12, "PBEsol": 0.06}, "parts_of_PBEsol's_change_eV": {"initial_state": -0.05, "final_state": 0.11}}], "near_atoms_angstrom": {"N271": [0.0, 0.0, 0.0], "O242": [1.35, -0.4, 0.41], "In36": [-1.1, -0.13, 1.86], "In33": [-0.21, 1.93, -0.97], "In37": [-0.13, -2.09, -0.64], "O243": [-2.24, 1.34, -1.14], "O261": [-0.5, -2.48, 1.38], "O100": [1.25, -1.59, -2.19], "O206": [0.53, 0.97, 2.85], "Zn57": [2.82, -1.2, -0.66], "In30": [2.41, 0.15, 2.22], "O247": [0.69, 1.53, -2.84], "Zn45": [0.06, -0.25, -3.34], "In17": [-3.0, -0.51, -1.43], "O64": [-2.26, -2.37, -0.87], "O224": [-2.11, 1.92, 1.88], "O237": [0.47, 3.38, 0.48]}, "PBEsol's initial-state changes of the near atoms' lines, with no hole, eV": {"O242 1s": 2.02, "In36 3d": 0.12, "In33 3d": 0.11, "In37 3d": 0.51, "O243 1s": -0.05, "O261 1s": 0.0, "O100 1s": 0.73, "O206 1s": 0.06, "Zn57 2p": 0.55, "In30 3d": 0.14, "O247 1s": 0.41, "Zn45 2p": 0.56, "In17 3d": 0.12, "O64 1s": 0.36, "O224 1s": 0.16, "O237 1s": 0.49}}, {"charge": "−1", "net_spin_moment_mu_B": 0, "Fermi levels at which our DFT code's HSE06 has it lowest of the charges that stayed at the defect, in eV over the valence edge of amorphous In₃GaZn₂O₈ where that layer comes nearest, in a gap of 2.26 eV": [1.99, 2.26], "place": "6.8 Å into the amorphous In₃GaZn₂O₈ from interface 2", "new_bonds_angstrom": {"Ga11–O264": 2.08, "In17–N271": 2.1, "In33–N271": 2.17, "In36–N271": 2.09, "In37–N271": 2.16, "In38–O224": 2.22, "Zn44–O104": 2.16, "O134–Al171": 2.05}, "broken_bonds_angstrom": {"In36–O224": 3.5, "Zn44–O264": 2.73, "O134–Al179": 2.6}, "atoms_with_a_hole": [{"atom": "N271", "which": "added", "place": "6.8 Å into the amorphous In₃GaZn₂O₈ from interface 2", "bonds_angstrom": {"In36": 2.086, "In17": 2.097, "In37": 2.162, "In33": 2.169}, "iao_charge": -0.94, "N 1s binding energy from the valence edge of amorphous In₃GaZn₂O₈, eV": {"HSE06": 393.62, "r²SCAN": 394.3, "PBEsol": 394.86}}, {"atom": "In37", "which": "bonded to the added N", "place": "6.4 Å into the amorphous In₃GaZn₂O₈ from interface 2", "bonds_angstrom": {"O242": 2.058, "O203": 2.109, "O100": 2.124, "N271": 2.162, "O261": 2.224}, "iao_charge": 1.12, "In 3d shift, eV": {"HSE06": -0.71, "r²SCAN": -0.67, "PBEsol": -0.59}, "parts_of_PBEsol's_shift_eV": {"initial_state": -0.49, "final_state": -0.1}, "change_eV": {"HSE06": -0.33, "r²SCAN": -0.31, "PBEsol": -0.28}, "parts_of_PBEsol's_change_eV": {"initial_state": -0.17, "final_state": -0.11}}, {"atom": "O243", "which": "2.7 Å from the defect's centre", "place": "5.6 Å into the amorphous In₃GaZn₂O₈ from interface 2", "bonds_angstrom": {"Zn50": 1.954, "In34": 2.173, "In33": 2.174, "In17": 2.242}, "iao_charge": -0.95, "O 1s shift, eV": {"HSE06": -0.76, "r²SCAN": -0.73, "PBEsol": -0.66}, "parts_of_PBEsol's_shift_eV": {"initial_state": -0.52, "final_state": -0.14}, "change_eV": {"HSE06": -0.51, "r²SCAN": -0.49, "PBEsol": -0.44}, "parts_of_PBEsol's_change_eV": {"initial_state": -0.42, "final_state": -0.02}}], "near_atoms_angstrom": {"N271": [0.0, 0.0, 0.0], "In36": [-0.09, -0.46, 2.03], "In17": [-1.77, -0.04, -1.13], "In37": [1.03, -1.87, -0.38], "In33": [0.88, 1.87, -0.67], "O243": [-1.22, 2.13, -1.17], "O242": [2.5, -1.04, 0.8], "O261": [0.33, -2.58, 1.61], "O131": [-0.93, -1.02, -2.81], "O64": [-1.74, -2.6, -0.79], "O245": [-2.06, -1.29, 2.19], "O100": [2.01, -1.45, -2.21], "Zn45": [-0.25, -3.24], "O206": [1.31, 0.89, 2.95], "O247": [1.37, 1.53, -2.76], "Zn50": [-2.29, 2.63, 0.38], "Zn56": [0.53, 2.61, 2.41]}, "PBEsol's initial-state changes of the near atoms' lines, with no hole, eV": {"In36 3d": -0.1, "In17 3d": -0.29, "In37 3d": -0.17, "In33 3d": -0.36, "O243 1s": -0.42, "O242 1s": -0.08, "O261 1s": -0.13, "O131 1s": -0.18, "O64 1s": -0.32, "O245 1s": -0.03, "O100 1s": -0.2, "Zn45 2p": -0.13, "O206 1s": 0.01, "O247 1s": -0.18, "Zn50 2p": -0.45, "Zn56 2p": -0.06}}], "agreement_of_the_functionals_on_the_changes": {"margin": 0.1, "all methods": {"on_each_atom's_sign": {"agree": 5, "disagree": 0, "too_close_to_tell": 1}, "on_each_pair's_order": {"agree": 15, "disagree": 0}}, "r²SCAN against HSE06": {"on_each_atom's_sign": {"agree": 6, "disagree": 0}, "on_each_pair's_order": {"agree": 15, "disagree": 0}, "mean_difference": -0.0317, "mean_absolute_difference_as_percent_of_the_mean_size": 4.7, "mean_absolute_difference_in_changes_between_atoms_as_percent_of_their_mean_size": 4.8}, "PBEsol against HSE06": {"on_each_atom's_sign": {"agree": 4, "disagree": 0, "too_close_to_tell": 1}, "on_each_pair's_order": {"agree": 10, "disagree": 0}, "mean_difference": -0.028, "mean_absolute_difference_as_percent_of_the_mean_size": 15.1, "mean_absolute_difference_in_changes_between_atoms_as_percent_of_their_mean_size": 13.8}}, "median minutes for one hole on 32 CPUs, with each functional starting from the last one's orbitals": {"PBEsol": 6.5, "r²SCAN": 6.0, "HSE06": 56.4}, "run_times": ["single points of the ground state in VASP, in PBEsol, then r²SCAN, then HSE06, 4 runs (270 atoms): 5,388 to 10,298 s each on 32 vCPUs (AMD EPYC).", "single points with a core hole in VASP, in PBEsol, then r²SCAN, then HSE06, 19 runs (270 atoms): 2,311 to 7,899 s each on 32 vCPUs (AMD EPYC, Intel Xeon).", "single points with a core hole in VASP, in PBEsol, then r²SCAN (270 atoms): 3,849 s on 32 vCPUs (AMD EPYC)."]}